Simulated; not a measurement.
{"material": "Pd(001) on Ta₃N₅(011) (pseudobrookite structure)", "family": "metal films on covalent crystals", "design": {"metal": "Pd(001)", "substrate": "Ta3N5(011)"}, "interface": "Pd(001) on Ta₃N₅(011) (pseudobrookite structure)", "metal_structure": "fcc", "model": "A clean film on a clean face, at 0 K. It is strained to a common cell with at least six of its atoms to a layer, and never to a smaller one or a multiple of that, even where the two lattices match, so it usually meets the face at many different sites. The work of adhesion is the work to part them, or twice the metal's surface energy if that is less. The contact angle follows from it by the Young–Dupré equation.", "method": "r²SCAN+rVV10 with PAW at 450 eV, in the DFT code. The learned potential PET-MAD searched for the face's reconstruction and the film's placing, and DFT relaxed the lowest that it found, with the ceramic's lower half held and the film's outer layers rigid. There is no dipole correction. Each material's crystal and surface energy, and an insulator's band edges, were calculated once beforehand, and aren't among this design's timed runs.", "check_against_measurements": {"summary": "This method failed its check. The work of adhesion was compared with published wetting, mostly read at second hand. Nearly all is of liquid drops, whose works were divided by 0.78, the median ratio of the liquids' measured tensions to the calculated surface energies. On 27 pairs, changes were 0.65 J/m² off, where 0.45 was allowed and predicting none gives 0.61, and the values were 0.7 J/m² too high on average, perhaps because the measured faces were oxidised. Changes of metal on one crystal were 0.44 off, against 0.70, and changes of crystal 0.92, against 0.36. The angle was not scored, and the height and the barrier are unchecked. Only six of the listed crystals were compared, and no film of Sb, Bi or a compound.", "properties": {}}, "warnings": ["A barrier below about 1 eV may be no barrier at all, since r²SCAN's Fermi level stops near its own conduction edge, which lies up to 0.8 eV below HSE06's."], "caution": "Some of these results are doubtful; see the notes after them.", "work_of_adhesion_J_per_m2": 2.12, "work_to_part_J_per_m2": 2.12, "work_to_part_before_sides_relax_J_per_m2": 2.8, "work_to_part_by_PET_MAD_J_per_m2": 1.6, "given_back_as_sides_relax_J_per_m2": {"film": 0.26, "ceramic": 0.42}, "contact_angle_degrees": 89, "metal_surface_energy_J_per_m2": 2.1, "ceramic_surface_energy_mean_of_both_faces_J_per_m2": 1.81, "first_layer_above_highest_ceramic_atom_angstrom": 1.02, "first_layer_to_nearest_ceramic_atom": {"Pd–N": {"least_angstrom": 2.03, "mean_angstrom": 2.39, "film_atoms": 15, "film_atoms_near_the_least": 11, "near_means_within_angstrom": 0.35}, "Pd–Ta": {"least_angstrom": 2.55, "mean_angstrom": 2.87, "film_atoms": 15, "film_atoms_near_the_least": 8, "near_means_within_angstrom": 0.35}}, "in_the_top_angstrom_of_a_cell_of_the_bare_face": "2 N and 1 Ta", "area_angstrom2": 112.2, "film_principal_strains": [0.0541, -0.0628], "angle_as_laid_between_film_shortest_in_plane_bond_and_face_shortest_repeat_degrees": 0.0, "k_mesh": [3, 2, 1], "electron_barrier_with_HSE06_edges_eV": 0.59, "ceramic_HSE06_gap_on_its_mesh_eV": 2.29, "barrier_range_over_the_middle_atoms_eV": 0.86, "barrier_definition": "The bulk's HSE06 conduction edge, lined up on the electrostatic potential at the slab's middle atoms, less the slab's r²SCAN+rVV10 Fermi level. The range is the span of those atoms' line-ups. That span is between single sites of a thin, relaxed slab, and isn't the mean's error. In 173 test designs the innermost atoms alone moved the mean by at most about 0.25 eV.", "bulk_HSE06_and_r2SCAN_edges_seconds_on_16_CPUs": 50, "crystals": ["Ta₃N₅ is indexed in Cmcm, with a = 3.869 Å, b = 10.242 Å, c = 10.269 Å, as DFT relaxed it. It started from the Crystallography Open Database's entry 1005006, which PET-MAD relaxed first."], "structure_relaxed_by_PET_MAD": {"cell_angstrom": [[7.737, 0.0, 0.0], [0.0, 14.504, 0.0], [0.0, 0.0, 29.366]], "elements": ["N", "N", "Ta", "Ta", "N", "N", "N", "N", "Ta", "Ta", "N", "N", "Ta", "Ta", "N", "N", "N", "N", "Ta", "Ta", "N", "N", "Ta", "Ta", "N", "N", "N", "N", "Ta", "Ta", "N", "N", "N", "N", "Ta", "Ta", "N", "N", "N", "N", "Ta", "Ta", "N", "N", "Ta", "Ta", "N", "N", "N", "N", "Ta", "Ta", "N", "N", "Ta", "Ta", "N", "N", "N", "N", "Ta", "Ta", "N", "N", "N", "N", "Ta", "Ta", "N", "N", "N", "N", "Ta", "Ta", "N", "N", "Ta", "Ta", "N", "N", "N", "N", "Ta", "Ta", "N", "N", "Ta", "Ta", "N", "N", "N", "N", "Ta", "Ta", "N", "N", "Pd", "Pd", "Pd", "Pd", "Pd", "Pd", "Pd", "Pd", "Pd", "Pd", "Pd", "Pd", "Pd", "Pd", "Pd", "Pd", "Pd", "Pd", "Pd", "Pd", "Pd", "Pd", "Pd", "Pd", "Pd", "Pd", "Pd", "Pd", "Pd", "Pd", "Pd", "Pd", "Pd", "Pd", "Pd", "Pd", "Pd", "Pd", "Pd", "Pd", "Pd", "Pd", "Pd", "Pd", "Pd", "Pd", "Pd", "Pd", "Pd", "Pd", "Pd", "Pd", "Pd", "Pd", "Pd", "Pd", "Pd", "Pd", "Pd", "Pd"], "positions_angstrom": [[3.867, 0.486, 5.5], [7.736, 0.486, 5.5], [1.933, 0.305, 6.056], [5.802, 0.305, 6.056], [7.736, 6.814, 6.424], [3.868, 6.814, 6.424], [1.934, 9.302, 6.699], [5.802, 9.302, 6.699], [7.737, 8.591, 7.091], [3.868, 8.591, 7.091], [1.933, 13.097, 6.981], [5.802, 13.097, 6.981], [1.934, 11.202, 7.47], [5.802, 11.202, 7.47], [7.736, 3.656, 7.608], [3.868, 3.656, 7.608], [7.737, 10.793, 7.864], [3.868, 10.793, 7.864], [1.933, 3.276, 8.118], [5.802, 3.276, 8.118], [1.933, 1.162, 7.839], [5.802, 1.162, 7.839], [7.736, 5.824, 8.02], [3.868, 5.824, 8.02], [1.934, 5.338, 8.497], [5.802, 5.338, 8.497], [7.737, 7.782, 8.84], [3.868, 7.782, 8.84], [1.934, 14.047, 8.973], [5.802, 14.047, 8.973], [1.934, 11.832, 9.39], [5.802, 11.832, 9.39], [7.737, 13.71, 9.492], [3.868, 13.71, 9.492], [7.737, 11.438, 9.862], [3.868, 11.438, 9.862], [1.933, 3.105, 10.029], [5.802, 3.105, 10.029], [7.737, 5.566, 10.435], [3.868, 5.566, 10.435], [1.934, 5.056, 10.703], [5.803, 5.056, 10.703], [0.0, 9.701, 10.712], [3.869, 9.701, 10.712], [0.0, 7.664, 10.85], [3.869, 7.664, 10.85], [1.934, 0.124, 11.139], [5.803, 0.124, 11.139], [1.934, 7.185, 11.331], [5.803, 7.185, 11.331], [-0.002, 14.169, 11.656], [3.869, 14.169, 11.655], [0.01, 12.134, 11.796], [3.867, 12.134, 11.796], [1.933, 2.199, 11.815], [5.802, 2.196, 11.807], [7.737, 1.733, 12.111], [3.868, 1.734, 12.111], [1.939, 4.157, 12.458], [5.809, 4.136, 12.445], [7.73, 10.386, 12.639], [3.88, 10.386, 12.639], [7.746, 8.149, 12.961], [3.86, 8.149, 12.961], [1.935, 10.055, 13.132], [5.803, 10.077, 13.164], [1.936, 7.805, 13.48], [5.804, 7.838, 13.459], [7.715, 14.068, 13.698], [3.893, 14.069, 13.696], [1.935, 1.938, 14.018], [5.804, 1.93, 14.036], [7.741, 1.542, 14.514], [3.869, 1.542, 14.513], [1.94, 6.101, 14.502], [5.809, 6.089, 14.377], [1.936, 4.032, 14.389], [5.804, 4.02, 14.377], [7.729, 11.077, 14.678], [3.878, 11.076, 14.68], [7.738, 3.639, 14.87], [3.87, 3.639, 14.871], [1.935, 10.612, 15.113], [5.804, 10.608, 15.215], [1.94, 8.605, 15.409], [5.808, 8.574, 15.4], [7.712, 13.144, 15.378], [3.899, 13.145, 15.377], [1.936, 12.594, 15.675], [5.804, 12.599, 15.726], [7.758, 0.556, 16.203], [3.852, 0.556, 16.2], [1.943, 6.857, 16.336], [5.811, 6.811, 16.215], [7.73, 6.421, 16.733], [3.892, 6.418, 16.731], [9.679, 19.674, 18.238], [9.674, 17.207, 17.74], [9.668, 14.729, 17.369], [9.667, 12.06, 17.692], [9.672, 23.835, 17.546], [7.159, 19.28, 17.817], [7.126, 16.434, 17.714], [7.175, 13.594, 18.017], [7.158, 10.768, 17.825], [7.321, 22.503, 18.069], [12.198, 19.272, 17.809], [12.22, 16.43, 17.711], [12.163, 13.593, 18.017], [12.182, 10.768, 17.829], [12.022, 22.504, 18.064], [10.976, 21.047, 20.024], [10.992, 18.031, 19.977], [10.95, 15.191, 19.892], [10.957, 12.267, 19.995], [10.952, 9.476, 19.964], [8.372, 21.044, 20.024], [8.358, 18.031, 19.978], [8.398, 15.188, 19.891], [8.386, 12.27, 19.995], [8.397, 9.484, 19.962], [5.804, 20.856, 19.795], [5.806, 17.898, 19.7], [5.804, 15.145, 19.918], [5.802, 12.203, 19.889], [5.805, 9.352, 19.879], [9.672, 19.534, 21.921], [9.672, 16.633, 21.921], [9.672, 13.732, 21.921], [9.672, 10.831, 21.921], [9.672, 22.434, 21.921], [7.093, 19.534, 21.921], [7.093, 16.633, 21.921], [7.093, 13.732, 21.921], [7.093, 10.831, 21.921], [7.093, 22.434, 21.921], [12.251, 19.534, 21.921], [12.251, 16.633, 21.921], [12.251, 13.732, 21.921], [12.251, 10.831, 21.921], [12.251, 22.434, 21.921], [10.961, 20.984, 23.866], [10.961, 18.083, 23.866], [10.961, 15.182, 23.866], [10.961, 12.282, 23.866], [10.961, 9.381, 23.866], [8.382, 20.984, 23.866], [8.382, 18.083, 23.866], [8.382, 15.182, 23.866], [8.382, 12.282, 23.866], [8.382, 9.381, 23.866], [5.803, 20.984, 23.866], [5.803, 18.083, 23.866], [5.803, 15.182, 23.866], [5.803, 12.282, 23.866], [5.803, 9.381, 23.866]]}, "structure_relaxed_by_DFT": {"cell_angstrom": [[7.737, 0.0, 0.0], [0.0, 14.504, 0.0], [0.0, 0.0, 29.366]], "elements": ["N", "N", "Ta", "Ta", "N", "N", "N", "N", "Ta", "Ta", "N", "N", "Ta", "Ta", "N", "N", "N", "N", "Ta", "Ta", "N", "N", "Ta", "Ta", "N", "N", "N", "N", "Ta", "Ta", "N", "N", "N", "N", "Ta", "Ta", "N", "N", "N", "N", "Ta", "Ta", "N", "N", "Ta", "Ta", "N", "N", "N", "N", "Ta", "Ta", "N", "N", "Ta", "Ta", "N", "N", "N", "N", "Ta", "Ta", "N", "N", "N", "N", "Ta", "Ta", "N", "N", "N", "N", "Ta", "Ta", "N", "N", "Ta", "Ta", "N", "N", "N", "N", "Ta", "Ta", "N", "N", "Ta", "Ta", "N", "N", "N", "N", "Ta", "Ta", "N", "N", "Pd", "Pd", "Pd", "Pd", "Pd", "Pd", "Pd", "Pd", "Pd", "Pd", "Pd", "Pd", "Pd", "Pd", "Pd", "Pd", "Pd", "Pd", "Pd", "Pd", "Pd", "Pd", "Pd", "Pd", "Pd", "Pd", "Pd", "Pd", "Pd", "Pd", "Pd", "Pd", "Pd", "Pd", "Pd", "Pd", "Pd", "Pd", "Pd", "Pd", "Pd", "Pd", "Pd", "Pd", "Pd", "Pd", "Pd", "Pd", "Pd", "Pd", "Pd", "Pd", "Pd", "Pd", "Pd", "Pd", "Pd", "Pd", "Pd", "Pd"], "positions_angstrom": [[3.867, 0.486, 5.5], [7.736, 0.486, 5.5], [1.933, 0.305, 6.056], [5.802, 0.305, 6.056], [7.736, 6.814, 6.424], [3.868, 6.814, 6.424], [1.934, 9.302, 6.699], [5.802, 9.302, 6.699], [7.737, 8.591, 7.091], [3.868, 8.591, 7.091], [1.933, 13.097, 6.981], [5.802, 13.097, 6.981], [1.934, 11.202, 7.47], [5.802, 11.202, 7.47], [7.736, 3.656, 7.608], [3.868, 3.656, 7.608], [7.737, 10.793, 7.864], [3.868, 10.793, 7.864], [1.933, 3.276, 8.118], [5.802, 3.276, 8.118], [1.933, 1.162, 7.839], [5.802, 1.162, 7.839], [7.736, 5.824, 8.02], [3.868, 5.824, 8.02], [1.934, 5.338, 8.497], [5.802, 5.338, 8.497], [7.737, 7.782, 8.84], [3.868, 7.782, 8.84], [1.934, 14.047, 8.973], [5.802, 14.047, 8.973], [1.934, 11.832, 9.39], [5.802, 11.832, 9.39], [7.737, 13.71, 9.492], [3.868, 13.71, 9.492], [7.737, 11.438, 9.862], [3.868, 11.438, 9.862], [1.933, 3.105, 10.029], [5.802, 3.105, 10.029], [7.737, 5.566, 10.435], [3.868, 5.566, 10.435], [1.934, 5.056, 10.703], [5.803, 5.056, 10.703], [0.0, 9.701, 10.712], [3.869, 9.701, 10.712], [0.0, 7.664, 10.85], [3.869, 7.664, 10.85], [1.934, 0.124, 11.139], [5.803, 0.124, 11.139], [1.934, 7.185, 11.331], [5.803, 7.185, 11.331], [0.0, 14.157, 11.654], [3.868, 14.157, 11.654], [-0.007, 12.13, 11.79], [3.874, 12.13, 11.79], [1.934, 2.204, 11.814], [5.803, 2.193, 11.804], [7.736, 1.725, 12.111], [3.869, 1.725, 12.111], [1.934, 4.16, 12.441], [5.802, 4.15, 12.43], [7.72, 10.374, 12.637], [3.885, 10.374, 12.637], [7.745, 8.137, 12.955], [3.861, 8.137, 12.955], [1.934, 10.013, 13.125], [5.803, 10.016, 13.163], [1.934, 7.8, 13.474], [5.803, 7.819, 13.435], [7.722, 14.084, 13.677], [3.883, 14.084, 13.678], [1.934, 1.916, 13.975], [5.802, 1.918, 14.0], [7.743, 1.536, 14.507], [3.862, 1.536, 14.508], [1.933, 6.098, 14.504], [5.802, 6.079, 14.39], [1.934, 4.069, 14.382], [5.803, 4.044, 14.349], [7.727, 11.029, 14.655], [3.878, 11.029, 14.655], [7.733, 3.624, 14.811], [3.872, 3.623, 14.811], [1.934, 10.59, 15.101], [5.803, 10.582, 15.237], [1.934, 8.595, 15.418], [5.802, 8.56, 15.375], [7.715, 13.134, 15.332], [3.89, 13.134, 15.333], [1.934, 12.584, 15.574], [5.802, 12.593, 15.658], [7.766, 0.502, 16.188], [3.837, 0.502, 16.189], [1.933, 6.855, 16.358], [5.802, 6.826, 16.216], [7.718, 6.37, 16.706], [3.885, 6.37, 16.707], [9.67, 19.637, 18.243], [9.672, 17.414, 17.045], [9.673, 14.848, 17.42], [9.672, 12.118, 17.603], [9.672, 23.864, 17.474], [7.152, 19.205, 17.718], [7.168, 16.451, 17.642], [7.176, 13.569, 17.944], [7.161, 10.73, 17.742], [7.369, 22.472, 18.022], [12.189, 19.206, 17.72], [12.177, 16.452, 17.642], [12.169, 13.569, 17.944], [12.182, 10.73, 17.742], [11.974, 22.472, 18.023], [10.985, 20.982, 19.954], [10.964, 17.892, 19.816], [10.95, 15.137, 19.827], [10.956, 12.227, 19.911], [10.943, 9.444, 19.906], [8.358, 20.984, 19.954], [8.379, 17.891, 19.816], [8.394, 15.137, 19.827], [8.387, 12.226, 19.911], [8.4, 9.443, 19.906], [5.803, 20.803, 19.703], [5.803, 17.877, 19.674], [5.803, 15.144, 19.8], [5.803, 12.17, 19.8], [5.803, 9.337, 19.806], [9.672, 19.49, 21.81], [9.672, 16.589, 21.81], [9.672, 13.688, 21.81], [9.672, 10.787, 21.81], [9.672, 22.39, 21.81], [7.092, 19.49, 21.81], [7.092, 16.589, 21.81], [7.092, 13.688, 21.81], [7.092, 10.787, 21.81], [7.092, 22.39, 21.81], [12.251, 19.49, 21.81], [12.251, 16.589, 21.81], [12.251, 13.688, 21.81], [12.251, 10.787, 21.81], [12.251, 22.39, 21.81], [10.961, 20.94, 23.756], [10.961, 18.039, 23.756], [10.961, 15.138, 23.756], [10.961, 12.238, 23.756], [10.961, 9.337, 23.756], [8.382, 20.94, 23.756], [8.382, 18.039, 23.756], [8.382, 15.138, 23.756], [8.382, 12.238, 23.756], [8.382, 9.337, 23.756], [5.803, 20.94, 23.756], [5.803, 18.039, 23.756], [5.803, 15.138, 23.756], [5.803, 12.238, 23.756], [5.803, 9.337, 23.756]]}, "notes_on_the_results": {"warnings": ["The first layer's atoms have moved sideways against one another by 0.6 Å in rms, so that layer has turned or rearranged under the rest of the film, and the results are for that structure. In PET-MAD this placing takes 1.60 J/m² to part, against a median of 1.59 for all 16.", "Relaxed from where they part, the two sides would give 2.21 J/m². The work to part is less, since a side lies lower when it's relaxed as it was first made."]}, "run_times": ["search of a film's placings with PET-MAD (156 atoms): 199 s on 16 vCPUs (AMD EPYC).", "r²SCAN+rVV10 relaxation of a slab, 5 runs (60 to 156 atoms): 55 to 1,148 s each on 16 vCPUs (AMD EPYC).", "r²SCAN+rVV10 levels of a slab (156 atoms): 155 s on 16 vCPUs (AMD EPYC)."]}